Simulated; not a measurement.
{"formula": "YTh2P3", "space_group": "Immm", "property": "electric field gradients and quadrupole couplings", "method": {"name": "r²SCAN", "program": "dft", "known_error": "In our tests on 74 crystals, 83 quadrupole couplings of various elements lay typically 10% from the measured ones, and within 25% four times in five, though small ones can be far off."}, "notes": ["The gradients are for atoms at rest. Vzz is the tensor's principal value of largest size. A coupling is the size of eQVzz/h, for the isotope's tabulated quadrupole moment Q (Stone, IAEA, INDC(NDS)-0833, 2021). A site's number counts its element's sites in the structure's order.", "Spin–orbit coupling is left out, which can move the gradients at and beside Th. In our tests it moved some heavy elements' by next to nothing, and Bi's in Bi₂Se₃ by over half.", "We haven't compared a gradient at Th with measurement, so the known error doesn't cover it."], "caution": "Some of these results are doubtful; see the notes after them.", "values": {"sites": {"Y": {"Vzz_1e21_V_per_m2": 1.2, "asymmetry": 0.37}, "Th": {"Vzz_1e21_V_per_m2": -1.49, "asymmetry": 0.61, "Vzz_axis": "along b (towards a neighbouring P)", "isotope": "229Th", "quadrupole_coupling_size_MHz": 112, "highest_NQR_line_MHz": 31.6}, "P1": {"Vzz_1e21_V_per_m2": 2.25, "asymmetry": 0.06}, "P2": {"Vzz_1e21_V_per_m2": -0.98, "asymmetry": 0.06}}}, "structure": {"cell": {"a": 4.107, "b": 5.82, "c": 12.326}, "sites": [["Y", "2a", 0, 0, 0], ["Th", "4i", 0, 0, 0.3336], ["P", "2d", 0.5, 0, 0.5], ["P", "4j", 0.5, 0, 0.1631]], "relaxed_in": "r²SCAN", "starting_structure": "a calculated one from the Alexandria database"}, "ground_state": {"method": "r²SCAN", "program": "dft", "energy_above_hull_meV_per_atom": 11, "magnetic_order": "none"}, "notes_on_the_results": {"notes": ["At Th, a coarser mesh of k-points changes the gradient by 5%.", "At Y, P1 and P2, a coarser mesh of k-points may change the gradient by up to a quarter, or by 0.04 × 10²¹ V/m² where it is small."]}, "run_times": {"this_property": ["r²SCAN single point with electric field gradients (6 atoms, 2,880 k-points): 18 s on 16 vCPUs (Intel Xeon).", "r²SCAN single point with electric field gradients (6 atoms, 1,280 k-points): 34 s on 4 vCPUs (Intel Xeon).", "Together these used 7.1 vCPU-minutes."]}}